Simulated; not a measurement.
{"formula": "Zn2SnSb2", "space_group": "I4cm", "property": "relaxed structure and formation energy", "method": {"name": "r²SCAN+rVV10", "program": "dft"}, "notes": ["The values with spin–orbit coupling rest on a further run, with no atom moved. All the others leave it out.", "The hull is built from a list of measured and predicted phases of these elements, in the same method. Most of those were relaxed by a learned potential and then loosely by DFT, which in a few left the potential's cell as it was.", "The states at the Fermi level are averaged over about 0.1 eV.", "The formation energy is relative to hcp Zn, grey Sn and rhombohedral Sb.", "Our list of phases has no other structure of this formula, so none was compared."], "values": {"formation_energy_eV_per_atom": 0.045, "energy_above_hull_meV_per_atom": 112, "cohesive_energy_eV_per_atom": 2.44, "band_gap_eV": 0.0, "states_at_fermi_level_per_eV_per_atom": 0.22, "unenhanced_sommerfeld_coefficient_mJ_per_K2_per_mol_of_atoms": 0.51, "density_g_per_cm3": 6.54, "volume_Å3_per_atom": 25.04, "magnetic_order": "none", "formation_energy_with_spin_orbit_eV_per_atom": 0.046, "band_gap_with_spin_orbit_eV": 0.0, "states_at_fermi_level_with_spin_orbit_per_eV_per_atom": 0.21, "dimensions_of_bonding": 3, "is_polar": true, "nearest_neighbours_Å": {"Zn–Sb": 2.6, "Sn–Sb": 3.16}, "neighbours": {"Zn": "4 Sb (1 at 2.60, 1 at 2.69 and 2 at 2.71 Å), 1 Zn at 2.74 Å and 2 Sn at 3.44 Å", "Sn": "4 Sb at 3.16 Å, 4 Zn at 3.44 Å and 2 Sn at 3.50 Å", "Sb": "4 Zn (1 at 2.60, 1 at 2.69 and 2 at 2.71 Å) and 2 Sn at 3.16 Å"}, "shortest_distances_of_other_pairs_Å": {"Sb–Sb": 3.91}, "lowest_mixture_of_other_formulas": [{"formula": "ZnSnSb2", "space_group": "I-42d", "share_of_atoms": 0.8, "formation_energy_eV_per_atom": -0.083, "structure_is_from": "the Materials Project"}, {"formula": "Zn", "share_of_atoms": 0.2}], "energy_above_that_mixture_meV_per_atom": 112}, "structure": {"cell": {"a": 8.463, "c": 6.991}, "sites": [["Zn", "8c", 0.1145, 0.6145, 0], ["Sn", "4a", 0, 0, 0.0719], ["Sb", "8c", 0.1768, 0.6768, 0.6431]], "relaxed_in": "r²SCAN+rVV10", "before_relaxation": {"source": "a calculated one from the Alexandria database", "space_group": "I4cm", "cell": {"a": 8.47, "c": 7.265}, "sites": [["Zn", "8c", 0.1146, 0.6146, 0], ["Sn", "4a", 0, 0, 0.0208], ["Sb", "8c", 0.1779, 0.6779, 0.6503]]}}, "notes_on_the_results": {"notes": ["DFT reaches this structure both by itself and after a learned potential has taken the relaxation's first steps. No distortion of lower symmetry was looked for, except any that an order of spins or orbitals brings, so the crystal may be unstable against one.", "No lower state came from starting with parallel spins.", "Its electrons could fill whole bands, but these overlap the next by at least 1.32 eV."], "on_the_method": {"known_error": "On compounds with a large volume per atom in our tests, it missed measured formation enthalpies by 0.06 eV per atom and volumes by 1.7% on average. Its competing phases and elements may have used any of our builds. Put on one zero, their energies agreed within 0.13 meV per atom in nine of ten, but about one magnetic run in fifty ended in another state."}}, "run_times": {"relaxation_and_ground_state": ["The learned potential PET-MAD, first guess at the structure, which DFT may not use (10 atoms): 13 s on 4 vCPUs (AMD EPYC).", "r²SCAN+rVV10 single point, 6 runs (10 atoms): from 21 s (5×5×5 k-mesh, light settings) to 47 s (7×7×7 k-mesh) on 4 vCPUs (Intel Xeon), summing to 3.4 min.", "r²SCAN+rVV10 relaxation, 2 runs (10 atoms, 192 k-points, 6 steps): 12 to 15 s each on 16 vCPUs (AMD EPYC).", "r²SCAN+rVV10 relaxation (10 atoms, 4×4×4 k-mesh, 5 steps): 26 s on 4 vCPUs (Intel Xeon).", "r²SCAN+rVV10 single point with band energies (10 atoms, 192 k-points, bands at 94 k-points): 22 s on 16 vCPUs (Intel Xeon).", "r²SCAN+rVV10 single point with density of states (10 atoms, 5×5×5 k-mesh, 10×10×10 k-mesh for the density of states): 11 s on 16 vCPUs (AMD EPYC).", "r²SCAN+rVV10+SOC single point with density of states (10 atoms, 5×5×5 k-mesh, 10×10×10 k-mesh for the density of states): 53 s on 16 vCPUs (Intel Xeon).", "Together these used 46 vCPU-minutes."]}}